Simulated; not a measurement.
{"formula": "FeTaMoO6", "space_group": "P4_2nm", "property": "relaxed structure and formation energy", "method": {"name": "r²SCAN+U (U = 2.5 eV on Fe and 2.7 eV on Mo)", "program": "dft", "known_error": "On oxides and halides with a U in our tests, it missed measured formation enthalpies by 0.03 eV per atom and volumes by 1% on average. Its competing phases and elements may have used one too. Put on one zero, their energies agreed within 0.13 meV per atom in nine of ten, but about one magnetic run in fifty ended in another state."}, "notes": ["A learned potential took the relaxation's first steps, and DFT finished it. No distortion of lower symmetry was looked for, except any that an order of spins or orbitals brings, so the crystal may be unstable against one.", "The values with spin–orbit coupling rest on a further run, with no atom moved and the spins started along c. All the others leave it out.", "The hull is built from a list of measured and predicted phases of these elements, in the same method. Most of those were relaxed by a learned potential and then loosely by DFT, which in a few left the potential's cell as it was.", "The energies of the metals with a U, and of O₂, F₂ and Cl₂, each have a shift that is fitted to measured formation enthalpies.", "A label such as O1 counts that element's sites, in the structure's order.", "The formation energy is relative to Fe's fitted energy, bcc Ta, Mo's fitted energy and O₂'s fitted energy.", "Our list of phases has no other structure of this formula, so none was compared.", "Its gap is called direct or indirect in the zone of the magnetic cell, which is twice as large as the crystal's primitive cell and folds its bands.", "The gap in r²SCAN+U may be too narrow, but a U on Mo or W can also open a gap in a crystal that is really a metal.", "r²SCAN+U can choose the wrong magnetic order, or give one to a crystal that really has none."], "caution": "Some of these results are doubtful; see the notes after them.", "structure": {"cell": {"a": 4.676, "c": 9.383}, "sites": [["Fe", "2a", 0, 0, 0], ["Ta", "2a", 0, 0, 0.3367], ["Mo", "2a", 0, 0, 0.6649], ["O", "4c", 0.1923, 0.1923, 0.4973], ["O", "4c", 0.2058, 0.2058, 0.8214], ["O", "4c", 0.2139, 0.2139, 0.1789]], "relaxed_in": "r²SCAN+U (U = 2.5 eV on Fe and 2.7 eV on Mo)", "before_relaxation": {"source": "a calculated one from the Alexandria database", "space_group": "P4_2nm", "cell": {"a": 4.759, "c": 9.446}, "sites": [["Fe", "2a", 0, 0, 0], ["Ta", "2a", 0, 0, 0.3359], ["Mo", "2a", 0, 0, 0.667], ["O", "4c", 0.1901, 0.1901, 0.4978], ["O", "4c", 0.2074, 0.2074, 0.8224], ["O", "4c", 0.2122, 0.2122, 0.1799]]}}, "values": {"formation_energy_eV_per_atom": -2.36, "energy_above_hull_meV_per_atom": 51, "band_gap_eV": 0.94, "gap_is_direct": true, "least_direct_gap_eV": 0.94, "density_g_per_cm3": 6.94, "volume_Å3_per_atom": 11.4, "magnetic_order": "antiferromagnetic", "kind_of_order_is_decided_in_this_method": true, "net_moment_μB_per_formula_unit": 0.0, "formation_energy_with_spin_orbit_eV_per_atom": -2.359, "band_gap_with_spin_orbit_eV": 0.92, "dimensions_of_bonding": 3, "is_polar": true, "nearest_neighbours_Å": {"Mo–O": 1.9, "Ta–O": 1.95, "Fe–O": 2.03}, "neighbours": {"Fe": "6 O (2 at 2.03, 2 at 2.16 and 2 at 2.20 Å) [FeO₆ octahedron, angles 78 to 101°]", "Ta": "6 O (2 at 1.95, 2 at 1.97 and 2 at 2.05 Å) [TaO₆ octahedron, angles 80 to 96°]", "Mo": "6 O (2 at 1.90, 2 at 2.00 and 2 at 2.02 Å) [MoO₆ octahedron, angles 78 to 98°]", "O1": "1 Ta at 1.97 Å, 1 Mo at 2.02 Å and 1 Fe at 2.03 Å", "O2": "1 Ta at 1.95 Å, 1 Mo at 2.00 Å and 1 Fe at 2.16 Å", "O3": "1 Mo at 1.90 Å, 1 Ta at 2.05 Å and 1 Fe at 2.20 Å"}, "shortest_distances_of_other_pairs_Å": {"Ta–Mo": 3.08, "Fe–Mo": 3.14, "Fe–Ta": 3.16}, "lowest_mixture_of_other_formulas": [{"formula": "FeTaO4", "space_group": "P2/c", "share_of_atoms": 0.667, "formation_energy_eV_per_atom": -2.592, "structure_is_from": "the Materials Project"}, {"formula": "MoO2", "space_group": "P4_2/mnm", "share_of_atoms": 0.333, "formation_energy_eV_per_atom": -2.052, "structure_is_from": "the Materials Project"}], "energy_above_that_mixture_meV_per_atom": 51}, "notes_on_the_results": {"notes": ["Through its 6 O, Fe shares edges with 1 Ta and 1 Mo, and corners with 4 Ta and 4 Mo. Through its 6 O, Ta shares edges with 1 Fe and 1 Mo, and corners with 4 Fe and 4 Mo. Through its 6 O, Mo shares edges with 1 Fe and 1 Ta, and corners with 4 Fe and 4 Ta.", "Occupations of the d shells' natural orbitals, out of 1 for each spin, with U = 2.5 eV on Fe and 2.7 eV on Mo: Fe, majority 1.00 × 2, 0.99, 0.98 × 2 and minority 0.98, 0.14, 0.08, 0.03 × 2; Mo, majority 0.98, 0.40, 0.36 × 2, 0.35 and minority 0.38, 0.36, 0.28, 0.26, 0.18.", "The electrons with a U may settle in several states, and this is the lowest that a search found in this cell."]}, "run_times": {"relaxation_and_ground_state": ["The learned potential PET-OMat, first guess at the structure, which DFT may not use (18 atoms): 9 s on 4 vCPUs (AMD EPYC).", "r²SCAN+U single point, 14 runs: from 15 s (18 atoms, 100 k-points, light settings) to 50 s (18 atoms, 192 k-points, spin-polarised) on 4 vCPUs (AMD EPYC), summing to 7.5 min.", "r²SCAN+U single point, 13 runs (spin-polarised): from 21 s (18 atoms, 256 k-points) to 41 s (36 atoms, 54 k-points, light settings) on 16 vCPUs (AMD EPYC), summing to 6.5 min.", "r²SCAN+U search for the lowest filling of the orbitals, 2 runs (spin-polarised, light settings): 28 s (36 atoms, 9 k-points) and 90 s (18 atoms, 18 k-points) on 4 vCPUs (AMD EPYC).", "r²SCAN+U relaxation, 4 runs (spin-polarised): from 23 s (18 atoms, 75 k-points, 6 steps) to 45 s (18 atoms, 100 k-points, 7 steps) on 16 vCPUs (AMD EPYC), summing to 2.2 min.", "r²SCAN+U single point with band energies, 4 runs (36 atoms, spin-polarised): from 26 s (32 k-points, bands at 11 k-points) to 69 s (100 k-points, bands at 35 k-points) on 16 vCPUs (AMD EPYC), summing to 3.0 min.", "r²SCAN+U+SOC single point with band energies (36 atoms, 32 k-points, bands at 11 k-points): 4.5 min on 16 vCPUs (AMD EPYC).", "Together these used 5.0 vCPU-hours."]}}